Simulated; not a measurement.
{"formula": "KBaYSi2O7", "space_group": "P2_1/c", "property": "point defect", "of": {"defect": "O vacancy", "site": ["O", "4e", 0.1777, 0.7029, 0.7638]}, "method": {"name": "HSE06 supercell at one k-point, with the atoms held where r²SCAN left them after a search in PBEsol, and corrected for its size", "program": "VASP 6.6.1, with our DFT code for the band gap and the permittivities, and pydefect 0.10.1 for the correction", "known_error": "Seven anion vacancies' levels were 0.5 eV from measured ones on average."}, "notes": ["Only the nearest neighbours are listed, so longer bonds may be left out.", "The remaining notes are on the crystal's structure and ground state.", "The gap in r²SCAN is typically 20 to 30% too narrow, by our tests."], "caution": "Some of these results are doubtful; see the notes after them.", "values": {"host_band_gap_eV": 6.49, "stable_charges": [2, 0], "further_charges_may_be_stable": true, "transition_levels": [{"charges": "+2/0", "above_valence_band_eV": 2.81, "below_conduction_band_eV": 3.68}]}, "structure": {"cell": {"a": 9.78, "b": 5.729, "c": 14.237, "beta": 117.01}, "sites": [["K", "4e", 0.0041, 0.2347, 0.1351], ["Ba", "4e", 0.4648, 0.2309, 0.328], ["Y", "4e", 0.2612, 0.2406, 0.5218], ["Si", "4e", 0.171, 0.7447, 0.1464], ["Si", "4e", 0.3265, 0.7287, 0.3786], ["O", "4e", 0.0088, 0.2404, 0.4361], ["O", "4e", 0.1777, 0.7029, 0.7638], ["O", "4e", 0.2577, 0.0013, 0.6513], ["O", "4e", 0.2639, 0.5395, 0.6271], ["O", "4e", 0.2998, 0.0347, 0.9083], ["O", "4e", 0.3239, 0.5807, 0.9612], ["O", "4e", 0.4798, 0.7431, 0.3613]], "relaxed_in": "r²SCAN", "starting_structure": "a measured one from the Crystallography Open Database"}, "ground_state": {"method": "r²SCAN", "program": "our DFT code", "energy_above_hull_meV_per_atom": 0, "magnetic_order": "none"}, "notes_on_the_results": {"notes": ["Charges from +2 to 0 were calculated, in a supercell of 96 atoms whose images lie 11.3 Å apart. There, at one mean-value k-point, away from Γ, VASP relaxed ten defect structures with PBEsol, and then, with r²SCAN, the best at each charge that the defect held. A relaxation stops, often at its first step in the second functional, once it is predicted to gain under 4 meV more in the first or 8 meV in the second, and that gain is counted. One that runs out of steps may have up to 50 meV left. The size correction (after Kumagai and Oba) uses a static permittivity of 9.0 to 11.9 by axis. Of three sites it is on the one that is lowest at a charge of +2, by 0.49 and 0.72 eV in PBEsol. Its other charges were started only there, and on another site its levels may differ. Of the seven sites that O has, only three were calculated.", "VASP then ran HSE06 on three of the defect's structures and on the perfect cell, with the atoms held. Those are the states that were stable in r²SCAN or might become so, and the hybrid hasn't tested any other charge. The valence-band top is the perfect cell's highest level, moved by r²SCAN's step from its k-point to the true top, and the gap of 6.5 eV is HSE06's by our DFT code.", "As the Fermi level rises through the gap, the defect's charge goes from +2 to 0. (+2/0) lies 2.81 eV above the valence-band top and 3.68 eV below the conduction-band bottom. It takes more than one electron at once (negative U), and there the charge +1 lies 0.52 eV higher. No negative state was found to be stable in the gap.", "Counting from the valence-band top, the study from r²SCAN's energies, in the same gap, has (+2/0) at 2.78 eV.", "At a charge of +2, one O atom nearby moves 1.0 Å towards the site, and then has 2 Si at 1.72 to 1.80 Å and 1 Y at 2.44 Å, while one other O atom moves 0.8 Å towards the site. At a charge of 0, its 2 nearest Si (at first 1.67 Å away) move about 0.25 Å inwards.", "No run was made at a negative charge, since the search stops where PBEsol shows no level of the defect's own for more electrons, so such a state isn't ruled out.", "HSE06 often makes so wide a gap too narrow, by a few tenths of an eV or, in the widest, by over 2 eV, so levels may lie further from one edge or both than is given, and one just inside the true gap may be missed."]}, "run_times": {"this_property": ["Our DFT code, r²SCAN single point (48 atoms, 18 k-points): 10 s on 16 vCPUs (AMD EPYC).", "Our DFT code, HSE06 single point (48 atoms, 8 k-points): 2.5 min on 32 vCPUs (AMD EPYC).", "Our DFT code, r²SCAN single point with band energies (48 atoms, 30 k-points, bands at 4 k-points): 16 s on 16 vCPUs (AMD EPYC).", "Our DFT code, r²SCAN DFPT Γ-point phonons, permittivity and Born charges with their ground state (48 atoms, 18 k-points, further k-points of its own for the field's response): 2.6 min on 16 vCPUs (AMD EPYC).", "pydefect, finite-size charge corrections, 10 runs: 2 to 4 s each on 4 vCPUs, summing to 24 s.", "Its runs, timed or not, include those on the perfect crystal, and the semilocal search for the defect's structures."]}}